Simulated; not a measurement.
{"formula": "Na8Bi2Te", "space_group": "Immm", "property": "relaxed structure and formation energy", "method": {"name": "r²SCAN+rVV10", "program": "our DFT code"}, "notes": ["A learned potential took the relaxation's first steps, and DFT finished it. No distortion of lower symmetry was looked for, except any that an order of spins or orbitals brings, so the crystal may be unstable against one.", "The values with spin–orbit coupling rest on a further run, with no atom moved. All the others leave it out. In our tests on six compounds, our DFT code and VASP differed by 0.01 eV per atom on average in the coupling's effect on the formation energy.", "The hull is built from a list of measured and predicted phases of these elements, in the same method. Most of those were relaxed by a learned potential and then loosely by DFT, which in a few left the potential's cell as it was.", "Without spin–orbit coupling, which lowers free atoms of Tl, Pb, Bi and Po, the cohesive energy is too high.", "A label such as Na1 counts that element's sites, in the structure's order.", "The formation energy is relative to bcc Na, rhombohedral Bi and trigonal Te.", "Our list of phases has no other structure of this formula, so none was compared.", "Its two gaps alone don't show whether spin–orbit coupling has inverted the bands.", "Without spin–orbit coupling, the gap in r²SCAN+rVV10 of a compound of Pb, Bi or Po can be far wider than the real one, as it is in PbTe and Bi₂Te₃.", "With spin–orbit coupling a gap in r²SCAN+rVV10 is usually too narrow, unless the bands are inverted, so it needn't be nearer the real one than the gap without."], "caution": "Some of these results are doubtful; see the notes after them.", "values": {"formation_energy_eV_per_atom": -0.644, "energy_above_hull_meV_per_atom": 17, "cohesive_energy_eV_per_atom": 2.16, "band_gap_eV": 0.43, "gap_is_direct": false, "least_direct_gap_eV": 0.48, "density_g_per_cm3": 3.86, "volume_Å3_per_atom": 28.54, "magnetic_order": "none", "formation_energy_with_spin_orbit_eV_per_atom": -0.633, "band_gap_with_spin_orbit_eV": 0.13, "least_direct_gap_with_spin_orbit_eV": 0.13, "dimensions_of_bonding": 3, "is_polar": false, "nearest_neighbours_Å": {"Na–Te": 3.11, "Na–Na": 3.15, "Na–Bi": 3.21}, "neighbours": {"Na1": "2 Bi at 3.29 Å, 7 Na (1 at 3.29, 2 at 3.59 and 4 at 3.60 Å) and 2 Te at 3.35 Å", "Na2": "8 Na (2 at 3.15, 4 at 3.34 and 2 at 3.59 Å) and 4 Bi (2 at 3.46 and 2 at 3.68 Å)", "Na3": "1 Te at 3.11 Å, 6 Na at 3.15 to 3.60 Å and 3 Bi (2 at 3.21 and 1 at 3.36 Å)", "Bi": "12 Na at 3.21 to 3.68 Å [anticuboctahedron]", "Te": "8 Na (4 at 3.11 and 4 at 3.35 Å) [TeNa₈ cube]"}, "lowest_mixture_of_other_formulas": [{"formula": "Na3Bi", "space_group": "P6_3/mmc", "share_of_atoms": 0.727, "formation_energy_eV_per_atom": -0.495, "structure_is_from": "the Materials Project"}, {"formula": "Na2Te", "space_group": "Fm-3m", "share_of_atoms": 0.273, "formation_energy_eV_per_atom": -1.104, "structure_is_from": "the Materials Project"}], "energy_above_that_mixture_meV_per_atom": 17}, "structure": {"cell": {"a": 5.331, "b": 7.349, "c": 16.029}, "sites": [["Na", "4g", 0, 0.276, 0], ["Na", "4i", 0, 0, 0.1848], ["Na", "8l", 0, 0.2354, 0.3488], ["Bi", "4j", 0.5, 0, 0.3222], ["Te", "2b", 0, 0.5, 0.5]], "relaxed_in": "r²SCAN+rVV10", "before_relaxation": {"source": "a calculated one from the Alexandria database", "space_group": "Immm", "cell": {"a": 5.427, "b": 7.444, "c": 16.361}, "sites": [["Na", "4g", 0, 0.2734, 0], ["Na", "4i", 0, 0, 0.1858], ["Na", "8l", 0, 0.2367, 0.35], ["Bi", "4j", 0.5, 0, 0.3221], ["Te", "2b", 0, 0.5, 0.5]]}}, "notes_on_the_results": {"notes": ["With a gap as narrow as this crystal's, r²SCAN+rVV10 can put the wrong valley lowest, as it does in Ge.", "The relaxed crystal is itself among the listed phases, one from Alexandria.", "No moments survive from a start with parallel spins.", "The band gap is indirect, from the zone-boundary point k = (0, 0, 1) to Γ. The least direct gap lies at Γ. Here k is in the reciprocal axes of the conventional cell."], "on_the_method": {"known_error": "On compounds with a large volume per atom in our tests, it missed measured formation enthalpies by 0.06 eV per atom and volumes by 1.7% on average. Its competing phases and elements may have used any of our builds. Put on one zero, their energies agreed within 0.13 meV per atom in nine of ten, but about one magnetic run in fifty ended in another state."}}, "run_times": {"relaxation_and_ground_state": ["The learned potential PET-MAD, first guess at the structure, which DFT may not use (11 atoms): 11 s on 4 vCPUs (AMD EPYC).", "Our DFT code, r²SCAN+rVV10 single point, 3 runs (11 atoms): from 7 s (48 k-points) to 14 s (36 k-points, spin-polarised) on 4 vCPUs (AMD EPYC), summing to 31 s.", "Our DFT code, r²SCAN+rVV10 relaxation (11 atoms, 64 k-points, 5 steps): 9 s on 16 vCPUs (AMD EPYC).", "Our DFT code, r²SCAN+rVV10 single point with band energies (11 atoms, 72 k-points, bands at 78 k-points): 6 s on 16 vCPUs (AMD EPYC).", "Our DFT code, r²SCAN+rVV10 single point with band energies (11 atoms, 72 k-points, bands at 8 k-points): 10 s on 4 vCPUs (AMD EPYC).", "Our DFT code, r²SCAN+rVV10+SOC single point with band energies, 2 runs (11 atoms, 48 k-points): 8 s (bands at 8 k-points) and 11 s (with a search for the band edges over many further k-points) on 16 vCPUs (AMD EPYC).", "Together these used 13 vCPU-minutes."]}}